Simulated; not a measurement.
{"formula": "Ni3PtCu3", "space_group": "P6_3/m", "property": "electric field gradients and quadrupole couplings", "method": {"name": "r²SCAN", "program": "our DFT code", "known_error": "These runs use our DFT code's usual PAW data, as the ground state did."}, "notes": ["The gradients are for atoms at rest. Vzz is the tensor's principal value of largest size. A coupling is the size of eQVzz/h, for the isotope's tabulated quadrupole moment Q (Stone, IAEA, INDC(NDS)-0833, 2021).", "Spin–orbit coupling is left out, which can move the gradients at and beside Pt. In our tests it moved some heavy elements' by next to nothing, and Bi's in Bi₂Se₃ by over half.", "We haven't compared a gradient at Pt with measurement, so the known error doesn't cover it.", "The gradients are those of the magnetic state, whose order, uneven filling of the orbitals or slight distortion can give a site a gradient or an asymmetry that the structure's symmetry forbids. Where it makes a site's atoms differ, the largest is given. An NQR line leaves out the hyperfine field of that order, which would split it.", "The remaining notes are on the crystal's structure and ground state.", "r²SCAN can give a metal moments that are too large, or that the real one lacks, and can choose the wrong order."], "caution": "Some of these results are doubtful; see the notes after them.", "values": {"sites": {"Ni": {"Vzz_1e21_V_per_m2": 2.33, "asymmetry": 0.55, "isotope": "61Ni", "quadrupole_coupling_size_MHz": 9.13, "highest_NQR_line_MHz": 4.79}, "Pt": {"Vzz_1e21_V_per_m2": -2.23, "asymmetry": 0.0, "Vzz_axis": "along c"}, "Cu": {"Vzz_1e21_V_per_m2": -1.0, "asymmetry": 0.07, "isotope": "63Cu", "quadrupole_coupling_size_MHz": 5.31, "highest_NQR_line_MHz": 2.66}}}, "structure": {"cell": {"a": 6.705, "c": 4.208}, "sites": [["Ni", "6h", 0.4819, 0.099, 0.25], ["Pt", "2c", "1/3", "2/3", 0.25], ["Cu", "6h", 0.0419, 0.8101, 0.25]], "relaxed_in": "r²SCAN", "starting_structure": "a calculated one from the Alexandria database"}, "ground_state": {"method": "r²SCAN", "program": "our DFT code", "energy_above_hull_meV_per_atom": 79, "magnetic_order": "ferromagnetic"}, "notes_on_the_results": {"notes": ["By Löwdin's projections in our DFT code, Pt's d orbitals hold 9.08 electrons, and dxy + dx²−y² − (dxz + dyz)/2 − dz² is +0.04, with z along the axis of Vzz. These counts move charge from anions to cations, so they compare only between sites with like neighbours, and to about 0.03 electron. A positive imbalance makes Vzz more positive, but uneven p orbitals, which aren't counted, often outweigh it.", "The gradient at Pt is what is left of large parts that cancel.", "The gradient at Ni is less sure than the known error says. In our repeats of gradients over 0.3 × 10²¹ V/m² that passed our other checks, our DFT code's and VASP's sizes differed by over a quarter at 17 of 48 sites of Ni, against 4% of the sites of most other elements.", "At Ni and Cu, a coarser mesh of k-points may change the gradient by up to a quarter, or by 0.04 × 10²¹ V/m² where it is small."]}, "run_times": {"this_property": ["Our DFT code, r²SCAN single point with electric field gradients (14 atoms, 1,500 k-points, spin-polarised): 72 s on 16 vCPUs (Intel Xeon).", "Our DFT code, r²SCAN single point with electric field gradients on a coarser k-mesh as a check (14 atoms, 768 k-points, spin-polarised): 52 s on 16 vCPUs (Intel Xeon).", "Our DFT code, r²SCAN single point (14 atoms, 768 k-points, spin-polarised): 2.0 min on 16 vCPUs (Intel Xeon).", "Together these used 65 vCPU-minutes."]}}